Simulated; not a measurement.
{"formula": "In2SeS2", "space_group": "P-3m1", "property": "dielectric response", "method": {"name": "r²SCAN perturbation theory for the field, and r²SCAN+rVV10 finite displacements for the vibrations, at 0 K", "program": "dft", "known_error": "In our tests against measurements, in r²SCAN, electronic permittivities of main-group and closed-shell compounds were typically 4% too high (65 crystals)."}, "notes": ["In our tests on crystals that have gaps under 1.5 eV and no Pb or Bi, the electronic permittivity was up to 40% off.", "The indices and the reflectance, at normal incidence, hold well below the gap and above the vibrations, and the polarisability is by Clausius and Mossotti's relation. A single permittivity is a mean over directions, and the single index and the reflectance follow from the mean electronic permittivity. The principal indices are listed lowest first, and the birefringence is their spread.", "Tensors have x along a and y in the plane of a and b, and a Born tensor is that of the atom at its site's listed position, with a row for each direction of the field.", "The listed frequencies are harmonic, at Γ and transverse, with each degenerate set given once, and a negative one is imaginary. Stability away from Γ wasn't calculated."], "caution": "Some of these results are doubtful; see the notes after them.", "structure": {"cell": {"a": 3.854, "c": 9.186}, "sites": [["In", "2d", "1/3", "2/3", 0.2049], ["Se", "1a", 0, 0, 0], ["S", "2d", "1/3", "2/3", 0.6649]], "relaxed_in": "r²SCAN+rVV10", "starting_structure": "a calculated one from the Alexandria database"}, "values": {"static_permittivity": null, "electronic_permittivity": 7.85, "ionic_permittivity": null, "refractive_index": 2.8, "principal_refractive_indices": [2.457, 2.96, 2.96], "birefringence": 0.503, "reflectance_below_the_gap": 0.225, "electronic_polarisability_Å3_per_formula_unit": 19.6, "static_permittivity_tensor": null, "electronic_permittivity_tensor": [[8.76, 0, 0], [0, 8.76, 0], [0, 0, 6.04]], "born_charges_e": [{"site": "In", "mean": 3.46, "tensor": [[4.12, 0, 0], [0, 4.12, 0], [0, 0, 2.14]]}, {"site": "Se", "mean": -3.12, "tensor": [[-3.7, 0, 0], [0, -3.7, 0], [0, 0, -1.95]]}, {"site": "S", "mean": -1.9, "tensor": [[-2.27, 0, 0], [0, -2.27, 0], [0, 0, -1.16]]}], "infrared_active_frequencies_cm-1": [-55, 173, 248, 266], "permittivity_that_each_adds": null, "other_optical_frequencies_cm-1": [50, 114, 252, 290], "highest_polar_longitudinal_frequency_cm-1": 302}, "ground_state": {"method": "r²SCAN+rVV10", "program": "dft", "energy_above_hull_meV_per_atom": 35, "magnetic_order": "none"}, "notes_on_the_results": {"notes": ["The least direct gap is only 1.11 eV in r²SCAN+rVV10, whose gaps are usually too narrow, so the electronic permittivity and the figures that grow with it may be too large. In our tests r²SCAN's ε∞ was 7% above measurement in GaAs, but 29% in Cu₂O, whose band edge has d states.", "The static permittivity is too unsure to count as a result. A vibration at Γ is imaginary, at 55i cm⁻¹, so in r²SCAN+rVV10 the crystal would distort, unless zero-point motion or heat holds it. The ions' response holds only at a minimum. Moving the atoms along the vibration at 55i cm⁻¹ would lower the space group to Cm or C2, or further, depending on how its components are combined. From the electrons and the real vibrations alone, the static permittivity would be 12.5 in the plane of a and b and 8.06 along c, with a mean of 11.0. That leaves out a polar vibration that came out imaginary or at zero, so a real crystal's value may be far higher for a field along that vibration's dipole.", "The lowest optical vibration's kinetic energy is 79% Se and 17% In, and the highest one's 79% S and 21% In.", "The structure's symmetry forbids piezoelectricity.", "The remaining notes are on the crystal's structure and ground state.", "The crystal's relaxation moved far from the starting structure.", "The crystal's relaxation began in space group C2/m with 10 atoms in the primitive cell, and ended within 0.03 Å of the higher symmetry of space group P-3m1.", "At its size, the gap in r²SCAN+rVV10 is typically 20 to 40% too narrow, by our tests, and can be under half the real one."]}, "run_times": {"this_property": ["r²SCAN+rVV10 finite-difference Γ-point phonons with their ground state (5 atoms, 243 k-points): 27 s on 16 vCPUs (Intel Xeon).", "r²SCAN DFPT permittivity and Born charges with their ground state (5 atoms, 243 k-points, 576-point k-mesh for the density and further k-points of its own for the field's response): 28 s on 16 vCPUs (AMD EPYC).", "Together these used 15 vCPU-minutes."]}}